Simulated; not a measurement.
{"material": "amorphous C₅₃B₄₇ at 2.710 g/cm³", "nominal_atomic_percent": {"B": 47.0, "C": 53.0}, "how_its_cells_were_made": "Learned potentials (NEPs) cooled 6 melts of about 100 atoms (starting temperature 3700 to 3900 K) at 8.1 to 34 K/ps, at the stated density. Of several coolings of each, the amorphous one of lowest energy was annealed by the learned potential PET-MAD. The amorphous ones were 6 from NEP89. VASP, in r²SCAN+rVV10 without spin, then relaxed each glass's atoms at 0 K. Springs hindered gas molecules from forming while it was hot. The density is an input. So fast a quench leaves far more dangling bonds than a real film has, and the composition may really crystallise or unmix.", "cell": "Number 4 of 6. One cell's values scatter about the glass's.", "atoms_in_the_cell": {"B": 48, "C": 54}, "structure": {"method": "A learned potential's quench, last relaxed in r²SCAN+rVV10 by our DFT code.", "cubic_cell_side_angstrom": 8.944, "positions_angstrom": {"B": [[1.01, 8.07, 1.56], [3.75, 2.55, 7.1], [7.39, 3.76, 2.53], [2.92, 1.24, 2.39], [0.07, 1.2, 2.85], [5.03, 4.48, 1.06], [6.66, 6.68, 0.45], [4.23, 7.15, 0.8], [7.46, 8.16, 3.82], [7.0, 3.36, 0.18], [0.85, 3.07, 3.4], [2.37, 7.13, 5.18], [4.92, 0.91, 7.96], [4.26, 5.1, 2.51], [5.86, 8.76, 6.59], [7.05, 4.29, 6.83], [4.35, 8.47, 5.77], [5.69, 7.53, 5.29], [7.77, 3.68, 5.18], [5.27, 4.92, 5.09], [6.13, 6.31, 2.81], [2.69, 8.45, 2.72], [8.22, 7.32, 6.26], [3.23, 3.93, 1.74], [0.72, 4.19, 8.85], [2.05, 6.27, 1.42], [2.49, 4.11, 0.05], [8.92, 6.1, 5.16], [4.68, 5.88, 7.6], [7.93, 0.13, 0.38], [5.97, 2.55, 3.07], [6.2, 1.82, 1.16], [2.68, 2.56, 0.75], [0.09, 6.88, 8.72], [4.0, 6.8, 5.44], [5.89, 2.05, 5.52], [2.45, 3.24, 5.68], [0.31, 5.88, 6.91], [2.59, 0.69, 5.72], [0.76, 7.01, 3.83], [5.64, 8.93, 1.43], [1.28, 1.68, 7.7], [7.83, 1.33, 4.53], [2.61, 0.06, 0.36], [1.77, 7.9, 7.41], [0.01, 2.54, 0.89], [7.63, 1.59, 7.65], [2.09, 4.89, 3.79]], "C": [[4.33, 8.55, 7.33], [7.8, 5.21, 4.54], [8.6, 4.52, 7.39], [4.59, 1.9, 4.76], [5.99, 3.61, 7.82], [2.67, 5.25, 2.44], [1.43, 0.16, 8.32], [6.18, 3.44, 1.58], [5.31, 2.42, 7.2], [8.89, 1.92, 6.8], [4.75, 4.3, 3.81], [3.22, 4.36, 6.45], [5.22, 6.1, 1.55], [2.09, 3.35, 4.12], [1.38, 0.41, 2.57], [4.39, 2.9, 3.71], [2.46, 1.95, 6.56], [6.77, 8.18, 0.78], [2.82, 7.71, 1.31], [3.47, 1.27, 0.83], [1.72, 5.54, 0.06], [7.67, 1.73, 0.28], [6.06, 6.98, 7.93], [3.53, 3.96, 7.83], [4.84, 4.52, 8.39], [8.52, 3.35, 6.48], [6.28, 1.0, 2.68], [6.3, 1.28, 6.9], [8.36, 6.0, 2.02], [5.25, 8.76, 2.92], [1.77, 8.33, 5.9], [3.82, 0.68, 4.75], [6.74, 5.01, 5.49], [8.18, 4.47, 0.03], [0.46, 6.8, 2.36], [0.3, 8.39, 0.12], [7.63, 0.55, 3.17], [4.93, 1.11, 0.51], [3.87, 0.15, 3.36], [6.66, 7.36, 6.63], [0.26, 8.57, 5.75], [8.6, 7.66, 4.7], [4.18, 5.43, 6.1], [7.43, 5.3, 3.04], [8.03, 5.9, 0.55], [6.02, 7.62, 3.68], [3.09, 2.74, 2.95], [8.78, 2.88, 2.41], [1.53, 5.98, 4.67], [8.7, 0.98, 5.69], [1.31, 2.7, 0.01], [4.55, 7.31, 8.17], [6.95, 2.6, 4.48], [1.41, 6.39, 7.82]]}}, "density": {"method": "It's an input.", "g_per_cm3": 2.71}, "pressure": {"method": "The static pressure at that density, in r²SCAN+rVV10 by our DFT code.", "known_error": "It was within 1.5 GPa of VASP's in 19 films. It depends on the quench, and isn't a prediction of a deposited film's stress.", "gpa": 8.1}, "thermal_conductivity": {"method": "Calculated by the harmonic theory of Allen and Feldman, in r²SCAN+rVV10 without spin, by our plane-wave PAW DFT code. That relaxed the cell's atoms again at its volume, to 0.003 eV/Å, and found its force constants by perturbation theory, at 500 eV and the k-point (¼, ¼, ¼). They were interpolated to 4×4×4 wavevectors. The long-ranged forces of the Born charges are left out in this cell, where the filled and empty levels at that k-point, which may be a defect's, lie within 0.5 eV, and the levels there are smeared by 0.05 eV. A mode's diffusivity sums its couplings to the others by the heat flux, and we gave that sum's delta function a Gaussian's standard deviation of 2.4 meV, which is four spacings of the lower half of the modes. The modes have Bose–Einstein statistics, and the structure is frozen at every temperature. Anharmonicity, the long free paths of sound waves, any electrons' heat and a film's interfaces are left out.", "known_error": "It failed its check, and can read far too low. For 17 films of silicon nitride, silicon and carbon at room temperature, it gave a median 0.7 of the measured value, and 0.4 to 1.0 for eight in ten. It told them apart no better than one constant does. Hydrogenated silicon came out at a third of the measured value, and a bulk diamond-like carbon at under a tenth. Three carbon films read 0.8 to 1.5 at room temperature, and 0.4 to 0.9 at 100 K.", "cautions": ["Some of these results are doubtful; see the notes after them."], "at_300_k_w_per_m_k": 1.91, "along_x_y_and_z_at_300_k_w_per_m_k": [1.76, 2.06, 1.9], "by_temperature_w_per_m_k": {"100 K": 0.46, "150 K": 0.87, "200 K": 1.27, "250 K": 1.62, "300 K": 1.91, "400 K": 2.31, "500 K": 2.56, "600 K": 2.73}, "notes_on_the_results": {"cautions": ["In this cell, halving or doubling the Gaussian changes the value at 100 K by 29%."]}}, "run_times": ["r²SCAN+rVV10 relaxation, perturbation theory and Allen–Feldman sums in our DFT code (102 atoms): 276 s on 16 vCPUs (AMD EPYC)."]}